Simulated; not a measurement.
{"formula": "Ca2CoHfO6", "space_group": "P2_1/c", "property": "effective masses", "method": {"name": "r²SCAN+U without spin–orbit coupling or phonons, as the bare bands' conductivity masses, averaged over each edge's carriers at 300 K", "program": "The DFT code and BoltzTraP2 26.3.1"}, "notes": ["A carrier's mass is the harmonic mean over directions.", "The distance to the next band is the least at one k-point, among the states within 0.1 eV of the edge.", "The moments are held in their order, which a real crystal may have lost at 300 K. Another order, even of nearly the same energy, can halve or double a heavy mass.", "These masses can depend strongly on the U, and with the same U two codes differed by a quarter in one of our tests. Real carriers in such a crystal may hop as small polarons, which are left out.", "The remaining notes are on the crystal's structure and ground state.", "In our tests on oxides, the gap in r²SCAN with a U missed measured ones by 0.5 eV on average, and was about as often too wide as too narrow.", "r²SCAN+U can choose the wrong magnetic order, or give one to a crystal that really has none."], "caution": "Some of these results are doubtful; see the notes after them.", "values": {"electron_mass_mₑ": 2.7, "electron_masses_by_direction_mₑ": {"at 6° from the normal to the ab plane": 1.2, "at 6° from a": 4.7, "along b": 11}, "electron_density_of_states_mass_mₑ": 2.6, "effective_density_of_conduction_states_at_300_K_per_cm3": 1e+20, "distance_to_the_next_conduction_band_of_its_spin_eV": 0.0, "hole_mass_mₑ": 8.6, "hole_masses_by_direction_mₑ": {"at 3° from a": 5.6, "along b": 11, "at 3° from the normal to the ab plane": 13}, "hole_density_of_states_mass_mₑ": 12, "effective_density_of_valence_states_at_300_K_per_cm3": 1e+21, "distance_to_the_next_valence_band_of_its_spin_eV": 0.0}, "structure": {"cell": {"a": 5.396, "b": 5.47, "c": 9.329, "beta": 124.77}, "sites": [["Ca", "4e", 0.2388, 0.0429, 0.7484], ["Co", "2a", 0, 0, 0], ["Hf", "2d", 0.5, 0, 0.5], ["O", "4e", 0.1539, 0.2195, 0.4585], ["O", "4e", 0.2375, 0.6994, 0.4587], ["O", "4e", 0.3182, 0.0202, 0.2385]], "relaxed_in": "r²SCAN+U (U = 2.3 eV on Co)", "starting_structure": "a guess, made by putting other elements into a known structure and scaling its cell"}, "ground_state": {"method": "r²SCAN+U", "program": "dft", "energy_above_hull_meV_per_atom": 68, "magnetic_order": "antiferromagnetic"}, "notes_on_the_results": {"notes": ["HSE06 puts a band edge in another valley, so the masses may differ from these.", "The magnetic cell is twice as large as the crystal's primitive cell. That folds the bands, so the next band can be the same one, brought from another wavevector."], "on_the_method": {"known_error": "We have no test on magnets or on bands as narrow as its holes', whose masses depend strongly on the functional and the U, and whose real carriers often hop as small polarons."}}, "run_times": {"this_property": ["r²SCAN+U single point with band energies, 9 runs (40 atoms, 96 k-points, spin-polarised): from 75 s (bands at 1 k-point) to 6.9 min (bands at 160 k-points) on 16 vCPUs (AMD EPYC), summing to 40 min.", "BoltzTraP2, band interpolation and Boltzmann transport (40 atoms, 42 bands, 551 irreducible k-points): 9 s on 4 vCPUs (AMD EPYC).", "Together these used 11 vCPU-hours."]}}